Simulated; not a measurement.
{"formula": "Mg2Pt8As", "space_group": "P4/mmm", "property": "optical response and colour of a metal", "method": {"name": "r²SCAN", "program": "dft", "known_error": "In our tests on 21 metals, its reflectance near 633 nm missed the measured one by 4 percentage points in the median, but by 19 to 28 in copper, TiN and AuAl₂, and in an earlier test by 38 in VN."}, "notes": ["The spectrum is that of independent particles, without local fields or spin–orbit coupling. The free electrons' damping isn't calculated, but taken as 0.1 eV. The transitions between bands are smeared by 0.1 eV, and their lifetimes, which would smooth peaks and dips, are left out.", "A reflectance is a flat surface's at normal incidence, and the colour is that of its mirror reflection in daylight. They and ε are means over polarisations. The film is free-standing and has that mean ε, and the sunlight is AM1.5G. The sphere is far smaller than the wavelength, and a value for a range is a mean over photon energy.", "The lowest plasmon is taken as the first energy at which ε₁ rises through zero with an ε₂ under 2, or under 5 if that zero is sharp. The strongest peak of energy loss can lie far higher. Over 8 eV ε₁ often grazes zero, so the plasmon can be many eV wide, and another zero could have counted. Its energy hasn't been tested against measurement."], "structure": {"cell": {"a": 3.935, "c": 11.099}, "sites": [["Mg", "2g", 0, 0, 0.3209], ["Pt", "2e", 0, 0.5, 0.5], ["Pt", "2h", 0.5, 0.5, 0.3247], ["Pt", "4i", 0, 0.5, 0.144], ["As", "1c", 0.5, 0.5, 0]], "relaxed_in": "r²SCAN", "starting_structure": "a guess, made by putting other elements into another crystal's structure, and relaxing or resizing it with learned potentials"}, "values": {"unscreened_plasma_energy_of_free_electrons_eV": 4.61, "least_unscreened_plasma_energy_over_polarisations_eV": 4.16, "polarisation_of_plasmon_and_onset": "across c", "lowest_plasmon_eV": 19.74, "interband_onset_eV": null, "reflectance_percent": {"450 nm": 64, "550 nm": 65, "633 nm": 68, "650 nm": 69}, "permittivity_at_633_nm": {"ε1": -12, "ε2": 31}, "interband_ε2": {"0.5 eV": 58, "0.75 eV": 38, "1 eV": 32, "1.25 eV": 38, "1.5 eV": 47, "2 eV": 29, "3 eV": 14, "5 eV": 6.0}, "plasmonic_quality_−ε1/ε2_at_633_nm": 0.38, "colour_CIELAB": {"L*": 85, "a*": 1, "b*": 1, "C*": 2}, "sunlight_absorbed_by_an_opaque_piece_percent": 34, "daylight_through_a_10_nm_film_percent": 15, "width_of_hyperbolic_range_eV": 0.0, "absorption_of_a_small_sphere_in_water_um2_per_um3": {"400 to 700 nm": 12, "700 to 1350 nm": 3.3}, "mean_interband_ε2_from_800_to_2500_nm": 40}, "ground_state": {"method": "r²SCAN", "program": "dft", "energy_above_hull_meV_per_atom": 8, "magnetic_order": "none"}, "notes_on_the_results": {"notes": ["The free electrons' plasma energy is 4.61 eV (4.8 across c and 4.2 along c). The plasmon is given for light polarised across c, where the crystal conducts best. That polarisation's ε₁ first rises through zero at 0.94 eV, but with an ε₂ of 27 that is too damped to count as a plasmon. The lowest zero that is sharp, or has little loss, is the plasmon at 19.74 eV.", "Up to 8 eV, the mean ε₂ of the transitions between bands has a local peak of 49 at 1.6 eV. For light polarised across c, the ε₂ of the transitions between bands is already over 1 at 0.3 eV, the lowest energy that is looked at, so no onset is given. A clear window, in which it stays under 1 just above the plasmon, is looked for only where the plasmon lies under 5 eV.", "The absorption of a small sphere of it in water has no strong, clear peak between 0.5 and 5 eV, but rises to 81 μm² per μm³ by 5 eV. The sphere's plasmon needs ε₁ near −3.5 and a small ε₂.", "From 6.15 eV to 6.79 eV, ε₁ is negative for one polarisation and positive for another, and that is the widest of several such stretches. But to count as hyperbolic it has to be larger in size than ε₂ in both, and no such range is 0.05 eV wide. Within that stretch it comes nearest at 6.50 eV, where ε is −0.17 + 4.9i across c and 0.18 + 5.2i along c."]}, "run_times": {"this_property": ["r²SCAN single point with independent-particle optics (11 atoms, 384 k-points, 192-point k-mesh for the optics, 184 bands, k·p interpolation between the k-points): 1.8 min on 4 vCPUs (AMD EPYC)."]}}